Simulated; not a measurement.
{"title": "Si₃H₈(g) + H* → Si₂H₅* + SiH₄(g), at a surface Ge atom next to Ge on H-covered Si(001)-2×1", "sort": "exchange with a surface group", "process": "epitaxy on Si from the vapour, or its doping, pretreatment or contamination", "equation": "Si₃H₈(g) + H* → Si₂H₅* + SiH₄(g)", "surface": "H-covered Si(001)-2×1: rows of dimers, eight to a cell. Each dangling bond bears H. The site is the two atoms of one dimer (Ge and Ge), which each bear H. The step takes place at the first of those two atoms. In the equation, * marks a group on the surface.", "molecules": ["trisilane"], "series": [{"series": "exchange with a surface group, as the reaction changes (crystal: Si; face: (001)-2×1; cover of the other sites: H; at a surface Ge atom next to Ge)", "what_changes": "the reaction", "here": "Si₃H₈(g) + H* → Si₂H₅* + SiH₄(g)"}, {"series": "exchange with a surface group, as the site's atoms change (reaction: Si₃H₈(g) + H* → Si₂H₅* + SiH₄(g); crystal: Si; face: (001)-2×1; cover of the other sites: H)", "what_changes": "the site's atoms", "here": "at a surface Ge atom next to Ge"}], "method": {"slab": "The slab has 7 atomic layers, and was built at the bulk's r²SCAN+rVV10 lattice constants. Its lowest two layers are held, as is the underside's ending of H. The top's reconstruction and cover were chosen, and weren't tested against others. For this record DFT relaxed all but the 64 held atoms of the slab's 160 (Ge₂Si₁₁₀H₄₈), in a periodic cell of 15.37 by 15.37 Å at 90° (2.36 nm²) that is 30 Å high.", "dft": "Plane-wave PAW DFT in our DFT code, with a cutoff of 510 eV (around which the plane waves fade out), the single k-point (0.25, 0.25), Gaussian smearing of 0.02 eV and a dipole correction. Each gas is one molecule in a box, at the same cutoff. Structures were converged on r²SCAN+rVV10's own forces, to 0.03 eV/Å unless a doubt says otherwise, by our optimiser, in which a learned potential only chooses the next point. Each energy is then a single point with a search for lower electronic states, magnetic ones included. The values in HSE06-D3(BJ), rev-vdW-DF2, RPBE and ωB97M-V are such single points on r²SCAN+rVV10's structures, and not those methods' own minima or saddles. RPBE has no dispersion term, so can put a state that dispersion binds, as it does a large adsorbed molecule, far too high.", "search": "Paths were searched with the potential PET-MAD (PET-MAD-S 1.6, learned from r²SCAN without spin), with D3(BJ) added. From 2 choices of reacting atoms it relaxed 112 poses with the bonds half made, tried to climb from 16 of them to saddles, and drove the bonds from 26 other starts, and found 7 paths, repeats included. The choices were of these sorts: the two bonds swap partners; the molecule's Si atom gives one of its own H atoms to the leaving group, and takes the surface's. 3 of the lowest paths were then tried in DFT. The record gives one that runs downhill from the gas if there is one, and otherwise the lowest, preferring those without side reactions. Each saddle has a negative curvature in DFT, and was followed down on both sides. A lower path, or another reaction altogether, may exist. Any barrier between the gas and the path's start wasn't searched for in DFT.", "clusters": "A value “on a cluster” is the slab's in ωB97M-V, plus the named method's less ωB97M-V's on H18Ge2Si5, which is cut from each structure around the reacting atoms, with H on its 8 cut bonds. A gas is its own cluster. Those runs are our DFT code's, all-electron and scalar-relativistic, with the functionals in x2c-TZVPPall with added diffuse functions, and with no counterpoise correction. CCSD(T) is on restricted Hartree–Fock orbitals, with a frozen core and frozen natural orbitals, in x2c-TZVPPall, and MP2 adds the step to x2c-QZVPPall with diffuse functions, without extrapolating. Whatever the cluster leaves out, such as most of a molecule's binding by dispersion, stays the hybrid's. As a test of the cut, the change from r²SCAN+rVV10 to ωB97M-V in the barrier differs by 0.07 eV between cluster and slab, or 4% of that value.", "zero_point_terms": "They are harmonic, from the vibrations of 17 atoms at and around the reacting bonds, with all the others held. Each is for r²SCAN+rVV10's own states, and needn't suit a method whose value is between others.", "warnings": "The optimiser's points go through the program's interface for dynamics, which can warn of a trajectory's energy whenever the search jumps to an unrelated structure. A real change of electronic state at a given structure shows against its single point, and is then listed as a doubt."}, "known_errors": ["This sort of step hasn't been checked against measurements. Where 17 of our saddles' energies from the gas were set against experiments, mostly for small molecules on silicon and metals, r²SCAN+rVV10 was off by 0.38 eV on average (70% of their mean size), and too low in 16. On the same structures the error was 0.30 eV (55%) in rev-vdW-DF2, 0.28 eV (51%) in RPBE.", "In 94 random steps of this kind, a second search with two to four times the tries found a path more than 0.1 eV lower, or one with no barrier, in 6, where barriers averaged 1.0 eV. Six slower ones hadn't ended, and neither search can find a mechanism that wasn't among its routes.", "On our structures, mostly of non-metals, VASP's single points repeated 133 of r²SCAN+rVV10's barriers to 0.008 eV on average (1% of their mean size), and 159 reaction energies to 0.012 eV (1%). A finer k-mesh moved such values by under 0.01 eV on average (under 1%), and by 0.17 eV at most.", "Energies are electronic ones, extrapolated to no smearing, with no zero-point, thermal or entropy terms and no spin–orbit coupling. They hold for this slab and coverage, and the slab's size wasn't varied for this case."], "reacting_bonds": {"site_and_mechanism": "the molecule's Si atom gives one of its own H atoms to the leaving group, and takes the surface's", "bonds_to_form": ["Si161–Ge11", "Si161–H159", "H170–Si162"], "bonds_to_break": ["Si161–Si162", "Si161–H170", "Ge11–H159"]}, "outcome": "One saddle was found on the path.", "values": [{"quantity": "barrier", "definition": "The energy of the saddle less that of the adsorbed complex. The path itself starts 0.09 eV above the latter, and no barrier between those two was calculated.", "eV": {"r²SCAN+rVV10": 1.8, "CCSD(T) on a cluster": 2.0, "HSE06-D3(BJ)": 1.83, "rev-vdW-DF2": 1.67, "RPBE": 1.55, "ωB97M-V": 1.89}, "agreement": "The slab's 4 methods with dispersion span 0.22 eV, or 12% of r²SCAN+rVV10's value.", "zero_point_term_to_add_eV": {"r²SCAN+rVV10": -0.04}}, {"quantity": "saddle's energy from the gas", "definition": "The energy of the saddle less that of the reactants apart. It's negative where the saddle lies below the gas's level.", "eV": {"r²SCAN+rVV10": 1.37, "CCSD(T) on a cluster": 1.38, "HSE06-D3(BJ)": 1.16, "rev-vdW-DF2": 1.23, "RPBE": 2.01, "ωB97M-V": 1.28}, "agreement": "The slab's 4 methods with dispersion agree on the sign, and span 0.21 eV, or 15% of r²SCAN+rVV10's value. RPBE, without dispersion, has the same sign as r²SCAN+rVV10.", "zero_point_term_to_add_eV": {"r²SCAN+rVV10": -0.01}}, {"quantity": "reverse barrier", "definition": "The energy of the saddle less that of the path's end.", "eV": {"r²SCAN+rVV10": 2.08, "CCSD(T) on a cluster": 2.28, "HSE06-D3(BJ)": 2.11, "rev-vdW-DF2": 1.97, "RPBE": 1.87, "ωB97M-V": 2.18}, "agreement": "The slab's 4 methods with dispersion span 0.21 eV, or 10% of r²SCAN+rVV10's value.", "zero_point_term_to_add_eV": {"r²SCAN+rVV10": -0.05}}, {"quantity": "largest rise", "definition": "Each method's own largest rise from one state to a later one, between the reactants and the products, among the states that it calculated. In r²SCAN+rVV10 it's from the adsorbed complex to the saddle.", "eV": {"r²SCAN+rVV10": 1.8, "CCSD(T) on a cluster": 2.0, "HSE06-D3(BJ)": 1.83, "rev-vdW-DF2": 1.67, "RPBE": 2.01, "ωB97M-V": 1.89}, "agreement": "The slab's 4 methods with dispersion span 0.22 eV, or 12% of r²SCAN+rVV10's value.", "zero_point_term_to_add_eV": {"r²SCAN+rVV10": -0.04}}, {"quantity": "adsorption energy", "definition": "The energy of the adsorbed complex less that of the reactants apart. It's negative where the gas binds, before it reacts. Only places near the reacting sites were searched.", "eV": {"r²SCAN+rVV10": -0.43, "CCSD(T) on a cluster": -0.62, "HSE06-D3(BJ)": -0.67, "rev-vdW-DF2": -0.45, "RPBE": 0.45, "ωB97M-V": -0.61}, "agreement": "The slab's 4 methods with dispersion agree on the sign, and span 0.24 eV, or 56% of r²SCAN+rVV10's value. RPBE, without dispersion, has the opposite sign to r²SCAN+rVV10.", "zero_point_term_to_add_eV": {"r²SCAN+rVV10": 0.04}}, {"quantity": "reaction energy", "definition": "The energy of the products apart less that of the reactants apart. It's negative where the step releases energy. The surface after was relaxed from this path's end, and may not be in its lowest form.", "eV": {"r²SCAN+rVV10": -0.5, "CCSD(T) on a cluster": -0.63, "HSE06-D3(BJ)": -0.66, "rev-vdW-DF2": -0.54, "RPBE": -0.05, "ωB97M-V": -0.62}, "agreement": "The slab's 4 methods with dispersion agree on the sign, and span 0.16 eV, or 32% of r²SCAN+rVV10's value. RPBE, without dispersion, has the same sign as r²SCAN+rVV10.", "zero_point_term_to_add_eV": {"r²SCAN+rVV10": 0.0}}, {"quantity": "reaction energy before anything leaves", "definition": "The energy of the path's end less that of the reactants apart.", "eV": {"r²SCAN+rVV10": -0.71, "CCSD(T) on a cluster": -0.89, "HSE06-D3(BJ)": -0.95, "rev-vdW-DF2": -0.74, "RPBE": 0.13, "ωB97M-V": -0.9}, "agreement": "The slab's 4 methods with dispersion agree on the sign, and span 0.24 eV, or 34% of r²SCAN+rVV10's value. RPBE, without dispersion, has the opposite sign to r²SCAN+rVV10.", "zero_point_term_to_add_eV": {"r²SCAN+rVV10": 0.05}}, {"quantity": "desorption energy of what leaves", "definition": "The energy of the products apart less that of the path's end. It includes the surface's relaxation afterwards, and no barrier to it was searched for.", "eV": {"r²SCAN+rVV10": 0.21, "CCSD(T) on a cluster": 0.26, "HSE06-D3(BJ)": 0.29, "rev-vdW-DF2": 0.2, "RPBE": -0.18, "ωB97M-V": 0.28}, "agreement": "The slab's 4 methods with dispersion agree on the sign, and span 0.09 eV, or 43% of r²SCAN+rVV10's value. RPBE, without dispersion, has the opposite sign to r²SCAN+rVV10.", "zero_point_term_to_add_eV": {"r²SCAN+rVV10": -0.04}}], "rate_constants": {"about": "log₁₀ of rates in s⁻¹ over one saddle at one site, by harmonic transition-state theory. Each takes its method's energies, and r²SCAN+rVV10's quantum vibrations of the atoms that the zero-point terms cover, with those under 50 cm⁻¹ raised to that. The spread is that of the methods with dispersion. It isn't the whole error, since tunnelling, other paths, anharmonic motion and the other atoms' entropy are left out. None is given where a barrier is too low for the theory, or from a molecule that the method binds by under 3kT. They haven't been checked against measurements, and aren't rates of growth or etching.", "tables": [{"of": "From the gas over the saddle. It's for a free site and an ideal gas at 1 Torr, and holds while adsorbed molecules mostly desorb again. None is given where they would mostly fill the site.", "rates": [{"celsius": 400, "log10_per_second": {"r²SCAN+rVV10": -9.7, "CCSD(T) on a cluster": -9.8, "HSE06-D3(BJ)": -8.2, "rev-vdW-DF2": -8.7, "RPBE": -14.5, "ωB97M-V": -9.0}, "spread_in_decades": 1.6}, {"celsius": 600, "log10_per_second": {"r²SCAN+rVV10": -7.2, "CCSD(T) on a cluster": -7.3, "HSE06-D3(BJ)": -6.0, "rev-vdW-DF2": -6.4, "RPBE": -10.9, "ωB97M-V": -6.7}, "spread_in_decades": 1.3}, {"celsius": 800, "log10_per_second": {"r²SCAN+rVV10": -5.6, "CCSD(T) on a cluster": -5.7, "HSE06-D3(BJ)": -4.6, "rev-vdW-DF2": -4.9, "RPBE": -8.6, "ωB97M-V": -5.2}, "spread_in_decades": 1.1}, {"celsius": 1000, "log10_per_second": {"r²SCAN+rVV10": -4.5, "CCSD(T) on a cluster": -4.5, "HSE06-D3(BJ)": -3.7, "rev-vdW-DF2": -3.9, "RPBE": -7.0, "ωB97M-V": -4.1}, "spread_in_decades": 0.8}]}, {"of": "From the adsorbed complex over the saddle. The molecule can desorb instead, so this doesn't rank gases by how readily they react.", "rates": [{"celsius": 400, "log10_per_second": {"r²SCAN+rVV10": -0.6, "CCSD(T) on a cluster": -2.1, "HSE06-D3(BJ)": -0.8, "rev-vdW-DF2": 0.3, "RPBE": null, "ωB97M-V": -1.3}, "spread_in_decades": 2.4}, {"celsius": 600, "log10_per_second": {"r²SCAN+rVV10": 2.4, "CCSD(T) on a cluster": 1.3, "HSE06-D3(BJ)": 2.2, "rev-vdW-DF2": 3.2, "RPBE": null, "ωB97M-V": 1.9}, "spread_in_decades": 1.9}, {"celsius": 800, "log10_per_second": {"r²SCAN+rVV10": 4.3, "CCSD(T) on a cluster": 3.4, "HSE06-D3(BJ)": 4.2, "rev-vdW-DF2": 4.9, "RPBE": null, "ωB97M-V": 3.9}, "spread_in_decades": 1.5}, {"celsius": 1000, "log10_per_second": {"r²SCAN+rVV10": 5.6, "CCSD(T) on a cluster": 4.8, "HSE06-D3(BJ)": 5.5, "rev-vdW-DF2": 6.1, "RPBE": null, "ωB97M-V": 5.3}, "spread_in_decades": 1.3}]}, {"of": "Backwards from the path's end over the saddle. The molecule can desorb instead, so this doesn't rank gases by how readily they react.", "rates": [{"celsius": 400, "log10_per_second": {"r²SCAN+rVV10": null, "CCSD(T) on a cluster": -4.9, "HSE06-D3(BJ)": -3.6, "rev-vdW-DF2": null, "RPBE": null, "ωB97M-V": -4.1}}, {"celsius": 600, "log10_per_second": {"r²SCAN+rVV10": null, "CCSD(T) on a cluster": null, "HSE06-D3(BJ)": -0.1, "rev-vdW-DF2": null, "RPBE": null, "ωB97M-V": -0.5}}]}]}, "states": {"about": "All of these are r²SCAN+rVV10's, unless a key names another method. An atom's number is its place in the cell, and a bonded neighbour is any atom within about 1.3 times the sum of the covalent radii, which at a saddle can be a mere contact. Energies count from the surface before the step, with any arriving gas far away. An imaginary wavenumber is from DFT's curvature along a direction that the optimiser's model gave, so its size is a lower limit. Stiff vibrations are the harmonic ones above 1300 cm⁻¹, of the atoms around the reacting bonds alone. Bader's charges are left out where their basins were doubtful, and on a slab with covalent bonds between like atoms, where their signs can mislead. Löwdin's are on another scale, and are too positive by the electrons that their orbitals miss, as their mean shows. A slab's gap and edges are those of the whole thin slab at its k-points, surface states and underside included, so they aren't the material's own. Those points omit Γ, so they can overstate even the slab's gap, and serve only to compare states. Where a molecule has no bound empty level, its LUMO is a state of its box. The dipole is the whole cell's, and is positive where its positive end is on top.", "in_order": [{"state": "the surface before the step", "is": "a minimum", "lengths_Å": {"Ge11–H159": 1.54}, "stiff_vibrations_per_cm": [2061, 2067], "bonded_neighbours_Å": {"Ge11": "H159 1.54, Si23 2.39, Si27 2.39, Ge12 2.49", "H159": "Ge11 1.54"}, "loewdin_charges_e": {"Ge11": 0.05, "H159": -0.01, "mean of all atoms": 0.04}, "gap_eV": {"r²SCAN+rVV10": 1.99, "HSE06-D3(BJ)": 2.44}, "band_edges_from_the_vacuum_eV": {"r²SCAN+rVV10": {"highest_filled": -5.37, "lowest_empty": -3.38}, "HSE06-D3(BJ)": {"highest_filled": -5.62, "lowest_empty": -3.17}}, "dipole_e_Å": 0.21}, {"state": "the arriving gas", "is": "a molecule of Si₃H₈", "lengths_Å": {"H170–Si162": 3.16, "Si161–Si162": 2.34, "Si161–H170": 1.49}, "stiff_vibrations_per_cm": [2191, 2198, 2209, 2213, 2217, 2218, 2220, 2222], "bonded_neighbours_Å": {"Si161": "H171 1.49, H170 1.49, Si162 2.34, Si166 2.34", "Si162": "H163 1.48, H165 1.49, H164 1.49, Si161 2.34", "H170": "Si161 1.49"}, "loewdin_charges_e": {"Si161": 0.24, "Si162": 0.4, "H170": -0.06, "mean of all atoms": 0.05}, "homo_lumo_gap_eV": {"r²SCAN+rVV10": 6.35, "HSE06-D3(BJ)": 6.88}}, {"state": "the adsorbed complex", "is": "a minimum off the path, the lowest that was found with the gas whole, which may lie at another site", "energy_eV": -0.43, "lengths_Å": {"H170–Si162": 3.18, "Si161–Si162": 2.34, "Si161–H170": 1.49, "Si166–H150": 2.74, "Si161–H150": 2.81}, "bonded_neighbours_Å": {"H150": "Si6 1.49", "Si161": "H171 1.49, H170 1.49, Si162 2.34, Si166 2.35", "Si162": "H165 1.49, H163 1.49, H164 1.49, Si161 2.34", "Si166": "H168 1.49, H169 1.49, H167 1.49, Si161 2.35", "H170": "Si161 1.49"}, "loewdin_charges_e": {"H150": -0.08, "Si161": 0.22, "Si162": 0.39, "Si166": 0.38, "H170": -0.09, "mean of all atoms": 0.04}, "gap_eV": {"r²SCAN+rVV10": 1.98, "HSE06-D3(BJ)": 2.44}, "dipole_e_Å": 0.18}, {"state": "the path's start", "is": "a minimum", "energy_eV": -0.34, "lengths_Å": {"Si161–Ge11": 4.19, "Si161–H159": 3.25, "H170–Si162": 3.16, "Si161–Si162": 2.34, "Si161–H170": 1.49, "Ge11–H159": 1.54}}, {"state": "the saddle", "is": "a saddle", "energy_eV": 1.37, "lengths_Å": {"Si161–Ge11": 3.45, "Si161–H159": 2.09, "H170–Si162": 1.62, "Si161–Si162": 2.84, "Si161–H170": 1.67, "Ge11–H159": 1.58}, "angles_deg": {"Si162–Si161–Ge11": 140, "H170–Si161–Ge11": 161, "H159–Ge11–Si161": 23, "Si162–Si161–H159": 155, "H170–Si161–H159": 173, "Ge11–H159–Si161": 140, "Si161–Si162–H170": 31, "Si161–H170–Si162": 119}, "imaginary_wavenumber_per_cm": 119, "bonded_neighbours_Å": {"Ge11": "H159 1.58, Si23 2.39, Si27 2.39, Ge12 2.49", "H159": "Ge11 1.58", "Si161": "H171 1.51, H170 1.67, Si166 2.38, Si162 2.84", "Si162": "H165 1.47, H164 1.48, H163 1.48, H170 1.62, Si161 2.84", "H170": "Si162 1.62, Si161 1.67"}, "loewdin_charges_e": {"Ge11": 0.09, "H159": -0.04, "Si161": 0.03, "Si162": 0.63, "H170": -0.05, "mean of all atoms": 0.04}, "gap_eV": {"r²SCAN+rVV10": 1.98, "HSE06-D3(BJ)": 2.44}, "dipole_e_Å": 0.3}, {"state": "the path's end", "is": "a minimum", "energy_eV": -0.71, "lengths_Å": {"Si161–Ge11": 2.39, "Si161–H159": 1.49, "H170–Si162": 1.48, "Si161–Si162": 4.14, "Si161–H170": 3.9, "Ge11–H159": 3.15}, "bonded_neighbours_Å": {"Ge11": "Si161 2.39, Si27 2.40, Si23 2.40, Ge12 2.50", "H159": "Si161 1.49", "Si161": "H171 1.49, H159 1.49, Si166 2.34, Ge11 2.39", "Si162": "H164 1.48, H163 1.48, H170 1.48, H165 1.49", "H170": "Si162 1.48"}, "loewdin_charges_e": {"Ge11": -0.07, "H159": -0.06, "Si161": 0.27, "Si162": 0.54, "H170": -0.07, "mean of all atoms": 0.04}, "gap_eV": {"r²SCAN+rVV10": 1.98, "HSE06-D3(BJ)": 2.44}, "dipole_e_Å": 0.26}, {"state": "the surface after the step", "is": "a minimum", "lengths_Å": {"Si161–Ge11": 2.39, "Si161–H159": 1.49, "Ge11–H159": 3.15}, "stiff_vibrations_per_cm": [2059, 2176, 2194, 2203, 2212, 2221], "bonded_neighbours_Å": {"Ge11": "Si161 2.39, Si27 2.40, Si23 2.40, Ge12 2.50", "H159": "Si161 1.49", "Si161": "H171 1.49, H159 1.49, Si166 2.34, Ge11 2.39"}, "loewdin_charges_e": {"Ge11": -0.07, "H159": -0.06, "Si161": 0.28, "mean of all atoms": 0.04}, "gap_eV": {"r²SCAN+rVV10": 1.99, "HSE06-D3(BJ)": 2.44}, "band_edges_from_the_vacuum_eV": {"r²SCAN+rVV10": {"highest_filled": -5.35, "lowest_empty": -3.36}, "HSE06-D3(BJ)": {"highest_filled": -5.6, "lowest_empty": -3.16}}, "dipole_e_Å": 0.24}, {"state": "the leaving gas", "is": "a molecule of SiH₄", "lengths_Å": {"H170–Si162": 1.48}, "stiff_vibrations_per_cm": [2236, 2242, 2243, 2243], "bonded_neighbours_Å": {"Si162": "H165 1.48, H163 1.48, H170 1.48, H164 1.48", "H170": "Si162 1.48"}, "loewdin_charges_e": {"Si162": 0.56, "H170": -0.08, "mean of all atoms": 0.05}, "homo_lumo_gap_eV": {"r²SCAN+rVV10": 8.81, "HSE06-D3(BJ)": 9.02}}]}, "structures": {"about": "Positions in Å of the reacting groups and the atoms that hold them, with the vacuum along +z. The slab is periodic in its plane, so two bonded atoms may be printed a cell apart. The minima and saddles are r²SCAN+rVV10's.", "the path's start": "Ge11 8.36 7.71 15.03; Ge12 10.85 7.70 15.04; Si23 7.78 5.75 13.79; Si27 7.79 9.64 13.75; H159 7.79 7.77 16.45; Si161 8.62 5.38 18.50; Si162 9.45 3.31 19.22; H163 10.90 3.40 19.53; H164 8.73 2.87 20.44; H165 9.26 2.29 18.16; Si166 6.32 5.25 18.06; H167 5.99 5.70 16.67; H168 5.86 3.85 18.21; H169 5.55 6.10 19.01; H170 8.88 6.41 19.56; H171 9.37 5.80 17.29", "the saddle": "Ge11 8.38 7.69 15.00; Ge12 10.87 7.69 15.03; Si23 7.79 5.73 13.77; Si27 7.79 9.65 13.76; H159 7.86 7.75 16.49; Si161 8.00 6.71 18.28; Si162 8.16 4.37 19.89; H163 9.21 4.25 20.93; H164 6.83 4.13 20.48; H165 8.46 3.44 18.78; Si166 6.02 5.51 17.72; H167 5.75 5.83 16.29; H168 5.98 4.02 17.83; H169 4.88 6.03 18.52; H170 8.29 5.98 19.76; H171 9.03 5.83 17.61", "the path's end": "Ge11 8.35 7.71 15.06; Ge12 10.85 7.70 15.04; Si23 7.79 5.75 13.79; Si27 7.80 9.63 13.74; H159 6.34 9.10 17.05; Si161 7.30 7.96 17.19; Si162 10.08 5.29 18.70; H163 11.55 5.47 18.74; H164 9.75 3.86 18.82; H165 9.57 5.81 17.41; Si166 6.10 6.05 17.80; H167 5.54 5.44 16.57; H168 6.96 5.05 18.47; H169 4.97 6.40 18.71; H170 9.46 6.05 19.82; H171 8.30 8.34 18.22"}, "run_times": ["relaxations with the learned potential PET-MAD and D3(BJ) (160 atoms): 35 s on 8 vCPUs (AMD EPYC).", "search for the step's paths with the learned potential PET-MAD and D3(BJ) (171 atoms): 6,964 s on 16 vCPUs (Intel Xeon).", "r²SCAN+rVV10 relaxation in our DFT code, with the learned potential PET-MAD choosing the steps, 5 runs (160 to 171 atoms): 57 to 200 s each on 16 vCPUs (AMD EPYC, Intel Xeon).", "r²SCAN+rVV10 single point in our DFT code, with a search for lower electronic states, 8 runs (160 to 171 atoms): 154 to 202 s each on 16 vCPUs (AMD EPYC).", "r²SCAN+rVV10 relaxation of a molecule in our DFT code, with the learned potential PET-MAD choosing the steps, 2 runs (5 to 11 atoms): 22 to 34 s each on 8 vCPUs (AMD EPYC, Intel Xeon).", "r²SCAN+rVV10 single point of a molecule in our DFT code, with a search for lower electronic states, 2 runs (5 to 11 atoms): 31 to 34 s each on 8 vCPUs (AMD EPYC).", "r²SCAN+rVV10 search for saddles and their ends in our DFT code, with the learned potential PET-MAD choosing the steps (171 atoms): 1,894 s on 16 vCPUs (AMD EPYC).", "rev-vdW-DF2 single point of a molecule in our DFT code, with a search for lower electronic states, 2 runs (5 to 11 atoms): 13 to 23 s each on 8 vCPUs (AMD EPYC, Intel Xeon).", "RPBE single point of a molecule in our DFT code, with a search for lower electronic states, 2 runs (5 to 11 atoms): 8 to 13 s each on 8 vCPUs (AMD EPYC, Intel Xeon).", "HSE06-D3(BJ) single point of a molecule in our DFT code, with a search for lower electronic states, 2 runs (5 to 11 atoms): 22 to 28 s each on 8 vCPUs (AMD EPYC, Intel Xeon).", "ωB97M-V single point of a molecule in our DFT code, with a search for lower electronic states, 2 runs (5 to 11 atoms): 78 to 118 s each on 8 vCPUs (Intel Xeon).", "rev-vdW-DF2 single point in our DFT code, with a search for lower electronic states (160 atoms): 78 s on 16 vCPUs (AMD EPYC).", "RPBE single point in our DFT code, with a search for lower electronic states (160 atoms): 54 s on 16 vCPUs (AMD EPYC).", "HSE06-D3(BJ) single point in our DFT code, with a search for lower electronic states (160 atoms): 23 s on one H200.", "ωB97M-V single point in our DFT code, with a search for lower electronic states (160 atoms): 78 s on one H200.", "rev-vdW-DF2 single points on 4 structures in our DFT code, with a search for lower electronic states (171 atoms): 408 s on 16 vCPUs (AMD EPYC).", "RPBE single points on 4 structures in our DFT code, with a search for lower electronic states (171 atoms): 389 s on 16 vCPUs (AMD EPYC).", "HSE06-D3(BJ) single points on 4 structures in our DFT code, with a search for lower electronic states (171 atoms): 103 s on one H200.", "ωB97M-V single points on 4 structures in our DFT code, with a search for lower electronic states (171 atoms): 335 s on one H200.", "r²SCAN+rVV10 force constants by finite differences in our DFT code, 5 runs (160 to 171 atoms): 587 to 2,231 s each on 16 vCPUs (AMD EPYC).", "r²SCAN+rVV10 force constants by finite differences in our DFT code, 2 runs (5 to 11 atoms): 106 to 328 s each on 8 vCPUs (AMD EPYC, Intel Xeon).", "single points of a molecule or a capped cluster in HSE06-D3(BJ), ωB97M-V, r²SCAN+rVV10, in a triple-zeta basis, in our DFT code, 7 runs (5 to 25 atoms): 5 to 52 s each on 8 vCPUs (AMD EPYC, Intel Xeon).", "CCSD(T) of a molecule or a capped cluster in a triple-zeta basis, with MP2 in a quadruple-zeta one, in our DFT code, 5 runs (14 to 25 atoms): 35 to 330 s each on 16 vCPUs (AMD EPYC, Intel Xeon).", "CCSD(T) of a molecule or a capped cluster in a triple-zeta basis, with MP2 in a quadruple-zeta one, in our DFT code, 2 runs (5 to 11 atoms): 10 to 20 s each on 8 vCPUs (AMD EPYC, Intel Xeon)."]}